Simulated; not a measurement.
{"formula": "CdC2H3PO3·H2O", "space_group": "Pmn2_1", "property": "orbital make-up of the electronic states", "method": {"name": "r²SCAN+rVV10, with Löwdin's projections of the states", "program": "our DFT code", "known_error": "In our tests on 61 crystals, our DFT code and VASP agreed within 0.05 eV on a centre and 1 point on a share nine times in ten, but another choice of orbitals often changes a share by 10 to 60% of itself, and typically moves a centre by 0.1 eV, or by 0.3 for an early metal's d and 0.7 for a metal's p."}, "notes": ["Our DFT code projects the states on free atoms' orbitals, made orthogonal by Löwdin's method, and our own script averages over energy, so counts and shares are approximate.", "A shell's centre is the mean energy of the middle 80% of its filled states, over all its element's atoms, and its marks are the means around their 10% and 90% points. Its count includes its share of the bonds, so a formally empty shell has one too.", "What a shell has below the lowest energy that is counted, as in the 2s bands of N, O and F, is left out, so its count can be short.", "In our tests against measurement (in arXiv:1505.05245 and arXiv:2007.11150), r²SCAN put the d states of Zn and Cd 1.6 to 3.2 eV too high.", "Energies are from the valence-band top, and states are counted down to −12 eV, or −17 for Cd 4d. A shell may have gaps between its marks, so its centre is a mean and needn't be a level. Weight in a distant band can pull a mark far out, and the centre too.", "The shares of the highest filled and the lowest empty state are means over any states that are degenerate with them. Those within 0.3 eV can differ, since a flatter band nearby can outweigh that state.", "The rest of the states lies in shells that aren't named, such as most elements' outer s, or in no orbital, as between the atoms. At the lowest empty state it is so large that the named shells are a poor description. Most metals' empty p shells aren't projected on, so their neighbours' counts and shares take in part of that weight.", "The remaining notes are on the crystal's structure and ground state.", "The gap in r²SCAN+rVV10 is typically 20 to 30% too narrow, by our tests."], "caution": "The crystal's structure or ground state is in some doubt; see the notes after the results.", "values": {"filled_shells": {"Cd 4d": {"electrons_per_atom": 10.0, "centre_eV": -6.11, "lower_mark_eV": -7.0, "upper_mark_eV": -4.0}, "H 1s": {"electrons_per_atom": 0.6, "centre_eV": -5.61, "lower_mark_eV": -8.8, "upper_mark_eV": -2.2}, "C 2p": {"electrons_per_atom": 3.2, "centre_eV": -3.41, "lower_mark_eV": -7.6, "upper_mark_eV": -0.4}, "P 3p": {"electrons_per_atom": 1.3, "centre_eV": -5.02, "lower_mark_eV": -8.4, "upper_mark_eV": -2.4}, "O 2p": {"electrons_per_atom": 5.1, "centre_eV": -3.03, "lower_mark_eV": -7.0, "upper_mark_eV": -0.7}}, "shares_within_0.3_eV_of_the_valence_band_top_percent": {"O 2p": 48, "C 2p": 48, "Cd 4d": 3, "the rest": 1}, "shares_within_0.3_eV_of_the_conduction_band_bottom_percent": {"C 2p": 66, "O 2p": 6, "P 3p": 3, "H 1s": 3, "the rest": 22}, "shares_of_the_highest_filled_state_percent": {"C 2p": 76, "O 2p": 22, "Cd 4d": 1}, "shares_of_the_lowest_empty_state_percent": {"H 1s": 11, "O 2p": 9, "C 2p": 3, "P 3p": 1, "the rest": 75}}, "structure": {"cell": {"a": 5.8, "b": 8.842, "c": 5.05}, "sites": [["Cd", "2a", 0, 0.039, 0], ["H", "2a", 0, 0.407, 0.2966], ["H", "2a", 0, 0.5965, 0.1406], ["H", "2a", 0, 0.5283, 0.7352], ["H", "4b", 0.1333, 0.2013, 0.5482], ["C", "2a", 0, 0.5289, 0.3195], ["C", "2a", 0, 0.5958, 0.5556], ["P", "2a", 0, 0.7972, 0.5768], ["O", "2a", 0, 0.2094, 0.6662], ["O", "2a", 0, 0.8567, 0.2966], ["O", "4b", 0.2129, 0.8517, 0.7371]], "relaxed_in": "r²SCAN+rVV10", "starting_structure": "a measured one from the Crystallography Open Database"}, "ground_state": {"method": "r²SCAN+rVV10", "program": "our DFT code", "energy_above_hull_meV_per_atom": 140, "magnetic_order": "none"}, "notes_on_the_results": {"notes": ["The remaining notes are on the crystal's structure and ground state.", "The crystal's relaxation moved far from the starting structure.", "Its volume ends 10% smaller and its cell's b ends 10% shorter than in the measured structure from which it began. The calculation leaves out thermal and zero-point expansion."]}, "run_times": {"this_property": ["Our DFT code, r²SCAN+rVV10 single point with density of states (26 atoms, 75 k-points, 770-point k-mesh for the density of states): 44 s on 16 vCPUs (AMD EPYC)."]}}